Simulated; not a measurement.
{"formula": "Pd5InAs", "space_group": "P4/mmm", "property": "band gap", "method": {"name": "HSE06, without phonons or spin–orbit coupling, but for the values that name the coupling", "program": "dft", "known_error": "In our tests HSE06 closed several narrow gaps, of up to 0.3 eV, and an optical one of 0.75 eV. A zero can also be false where the real crystal has a lower symmetry."}, "structure": {"cell": {"a": 4.009, "c": 7.036}, "sites": [["Pd", "1a", 0, 0, 0], ["Pd", "4i", 0, 0.5, 0.2881], ["In", "1c", 0.5, 0.5, 0], ["As", "1b", 0, 0, 0.5]], "relaxed_in": "r²SCAN", "starting_structure": "a calculated one from the Materials Project"}, "values": {"band_gap_eV": 0.0, "band_gap_with_spin_orbit_eV": 0.0}, "ground_state": {"method": "r²SCAN", "program": "dft", "energy_above_hull_meV_per_atom": 0, "band_gap_eV": 0.0, "magnetic_order": "none"}, "notes_on_the_results": {"notes": ["When HSE06 is made self-consistent with spin–orbit coupling, there is still no gap."]}, "run_times": {"this_property": ["HSE06 single point with band energies (7 atoms, 128 k-points, bands at 4 k-points): 52 s on 16 vCPUs (Intel Xeon).", "r²SCAN+SOC single point with band energies (7 atoms, 216 k-points, with a search for the band edges): 47 s on 16 vCPUs (AMD EPYC).", "HSE06+SOC single point with band energies (7 atoms, 128 k-points, bands at 3 k-points): 3.4 min on 16 vCPUs (AMD EPYC).", "Together these used 81 vCPU-minutes."]}}